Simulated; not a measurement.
{"formula": "CrTi4Se8", "space_group": "R-3m", "property": "band gap", "method": {"name": "HSE06, without phonons or spin–orbit coupling", "program": "dft", "known_error": "In our tests HSE06 and r²SCAN disagreed on which magnets are half-metals, as on Co₂MnSi and Co₂FeSi, and we have no test of one spin's gap against measurement."}, "notes": ["HSE06 exaggerates a metal's splitting of the spins, and can make a half-metal of one that really has no such gap, or no moments.", "The calculation keeps the crystal's symmetry, so it could miss a gap that needs orbitals or charges to order, or atoms to pair.", "The remaining notes are on the crystal's structure and ground state.", "Without a U, r²SCAN can turn an insulating sulfide or selenide with moments into a metal, as r²SCAN did GaV₄S₈ in our tests, though most such metals had no gap in HSE06 either.", "r²SCAN can give a metal moments that are too large, or that the real one lacks, and can choose the wrong order."], "caution": "The crystal's structure or ground state is in some doubt; see the notes after the results.", "values": {"band_gap_eV": 0.0}, "structure": {"cell": {"a": 7.179, "c": 19.136}, "sites": [["Cr", "3a", 0, 0, 0], ["Ti", "3b", 0, 0, 0.5], ["Ti", "9d", 0.5, 0, 0.5], ["Se", "6c", 0, 0, 0.2452], ["Se", "18h", 0.1674, 0.8326, 0.5807]], "relaxed_in": "r²SCAN", "starting_structure": "a calculated one from the Alexandria database"}, "ground_state": {"method": "r²SCAN", "program": "dft", "energy_above_hull_meV_per_atom": 50, "band_gap_eV": 0.0, "magnetic_order": "ferromagnetic"}, "notes_on_the_results": {"notes": ["It is a half-metal in HSE06: the minority spin has a gap of 0.57 eV, with the Fermi level about 0.3 eV above the gap's lower edge.", "In r²SCAN it isn't a half-metal.", "The remaining notes are on the crystal's structure and ground state.", "The crystal lies 50 meV per atom above another structure of this formula, one from OQMD in space group C2/m."]}, "run_times": {"this_property": ["HSE06 single point with band energies (13 atoms, 4×4×4 k-mesh, bands at 5 k-points, spin-polarised): 4.2 min on 16 vCPUs (Intel Xeon).", "HSE06 single point with band energies (13 atoms, 4×4×4 k-mesh, bands at 5 k-points, spin-polarised): 2.0 min on 32 vCPUs (Intel Xeon).", "PBEsol+U single point, 6 runs (13 atoms, 2×2×2 k-mesh, spin-polarised): 9 to 21 s each on 4 vCPUs (Intel Xeon), summing to 95 s.", "PBEsol+U search for the lowest filling of the orbitals (13 atoms, 2×2×2 k-mesh, spin-polarised, light settings): 3.1 min on 4 vCPUs (Intel Xeon).", "Together these used 2.5 vCPU-hours."]}}